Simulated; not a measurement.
{"property": "capture of carriers at a defect's level", "host": "silicon", "formula": "Si", "space_group": "Fd-3m", "defect": "Se on a site of Si next to an interstitial F", "symbol": "Se_Si–F_i", "level": "(+1/0)", "series": ["Capture at the levels of Se_Si–F_i in silicon", "Capture at the (+1/0) level of Se_Si in silicon, alone and with a neighbouring defect", "Capture at the (+1/0) level of F_i in silicon, alone and with a neighbouring defect"], "method": "Every value is calculated by DFT, and not measured, in our plane-wave PAW DFT code. Each is under its method's name: the screened hybrid HSE06; DD-r²SCAN, which is r²SCAN with a share of 1/ε∞ = 0.089 of unscreened exact exchange; the middle-range hybrid HISS; or plain r²SCAN, whose gap is too narrow. The cell has 216 sites, on r²SCAN's lattice, with a shifted 2×2×2 k-mesh and smooth cutoffs centred on 510 eV (HSE06 and HISS) and 570 eV (DD-r²SCAN and r²SCAN). Each charge's start came from a search of many sites, shapes and spins in r²SCAN and HSE06, on an earlier build. HSE06 relaxed those starts. To find two states that a downhill path joins, one charge's structure is then given the other charge and relaxed. Each method relaxed both states at those spins, and followed each along the line through the minima, with closed shells kept unpolarised. Lower electronic states were searched for at both minima's structures, and not at the other points. The points take a looser SCF tolerance than the default, which moved a test's energy by under 0.2 meV. Where the carrier leaves its orbital on the defect, the difference of the two curves is extended as a straight line. Levels have Kumagai and Oba's correction (Phys. Rev. B 89, 195205), and count from that method's own band edges. Cross-sections follow Alkauskas, Yan and Van de Walle (Phys. Rev. B 90, 075202), on each method's anharmonic curves. All take HSE06's electron–phonon coupling with the bands within 26 meV of the edge, uncorrected for the cell's charge, and a point charge's Sommerfeld factor at HSE06's harmonic mean mass. That analysis is by our own code. There is no spin–orbit coupling, dispersion term, vibrational entropy or narrowing of the gap by vibrations.", "lab_check": {"result": "This kind missed most of the marks that were set before it was compared with measurements. Only its levels passed. The figures are HSE06's, mostly for Si, Ge and GaN, and no gate oxide or silicon nitride was checked.", "levels": "Passed in HSE06 and DD-r²SCAN, and missed in the other two. 55 of 57 were found, and missed by 0.13 eV on average (10% of the gap), and by up to 0.67. DD-r²SCAN's missed by 0.13, HISS's by 0.18 and r²SCAN's by 0.28. Differences within a host missed by 0.14 eV, which is 90% of their mean size, though those over 0.2 eV had the right sign in 93% of pairs. The only three in oxides (Ga₂O₃ and ZnO) were all about 0.4 eV too shallow (34 to 71% of their depth). HSE06's gaps of GaN and AlN are 8% too narrow, and the other hybrids' 5 to 16% too wide. Oxides' gaps may be further off.", "relaxation_energies": "Missed. 20 were too large by 0.17 eV on average (53% of the measured mean), as an offset and not a factor, and the other hybrids' were larger still. In GaN about 0.07 eV of that comes from how the measured ones are defined. Changes within a host were good to 28%, and those over 0.1 eV had the right sign in 96% of pairs. Ten phonon energies were 37% too low, largely as they leave out the ions beyond the cell.", "light": "Missed. All 16 energies were too low, by 0.45 eV on average (17%; DD-r²SCAN's missed by 12% and HISS's by 11%) and by up to 1.3 in ZnO, though changes over 0.2 eV within a host all had the right sign. Ten widths in GaN were within 11% on average, but their order was unreliable.", "cross_sections": "Missed badly. 30 of 44 got a value. The 16 that release under three times their relaxation energy were off by a median factor of 10, and by up to 10⁵. The other 14 were off by a median factor of about 6,000, and by up to 10¹⁰ or more, nearly all too low, as were all 7 at attractive centres.", "barriers": "Missed. The cross-sections' own had a value for only 11, which missed by 0.02 eV on average, or as much as their size. Of the 16 classical barriers on the curves, 8 were under 0.1 eV, and the rest were 0.12 to 2.3 eV. So a high barrier or a small cross-section here doesn't show that the real capture is slow."}, "known_error": "A random sample, of 69 levels of 25 defects, was repeated in HSE06 in a cell about twice as large, at one k-point. In gaps over 2 eV the levels moved by 0.3% of the gap on average, the relaxation energies by 1.5% of their mean and the barriers by 5% of theirs. In narrower gaps those were 1.3%, 7% and 27%, the last mostly in a few cases. Cross-sections typically moved under twofold, but at worst by over 10⁵ (in Ge). By the later, fuller set of those repeats, about one in nine distances between the minima, and one in seven Huang–Rhys factors, moved by 10% or more. Searching 26 crossings in all coordinates changed their barriers by about 20% of their mean, and lowered 5 by over 0.1 eV. In a small cell, VASP's HSE06 repeated 172 sums of the two relaxation energies to 0.3% of their mean in the wider gaps, and to 0.5% in the narrower. In one more it ended in another electronic state, and was 55% higher. A barrier that rests on an extended curve is rough. Searching 61 defects again, with three times the random moves, found a lower state at 7 of their 183 stable charges (4%).", "definitions": "Q is the mass-weighted distance along the straight line from the higher charge's minimum (x = 0) to the lower's (x = 1). A charge's relaxation energy is its energy at the other's structure above its own minimum. Its phonon energy is from the cell's curvature along Q about that minimum, and its Huang–Rhys factor counts the phonons in its relaxation. A barrier on the curves is the least classical energy at which the two states meet, with the carrier at its band's edge. Tunnelling or a crossing off the line can make a real activation energy far lower, and a repulsive centre's field adds to it. Marcus's is (released − λ)²/4λ, for the mean relaxation energy λ, where the two are within twofold. A capture is inverted if it releases more than the final charge's relaxation energy. Light's energies are vertical ones, between the level and that band's edge. They're given where they lie in the gap and both charges keep the carrier on the defect, and don't show that it glows. A width is at half height, for a Gaussian. It takes one vibration along the line for all those in the cell, and so is narrower than they would give wherever soft and stiff ones both take part. A cross-section is for direct capture by many phonons alone, into one final structure, and is the coefficient over √(3kT/m), with the density-of-states mass. It leaves out capture through excited or hydrogen-like states, other vibrations, Auger capture and light, so a real one can be far larger. The carrier is taken to be in its band, though many oxides trap holes by themselves. A host's atom between the sites, with an empty site beside it, has sometimes just swung aside by about 1 Å, with its bonds whole. A small v is a vacancy.", "notes_with_values_in_HSE06_unless_they_name_another_method": ["Some of these results are doubtful; see the notes after them."], "band_gap_eV": {"HSE06": 1.14, "DD-r²SCAN": 1.15, "HISS": 1.42, "r²SCAN": 0.77}, "level_above_valence_band_eV": {"HSE06": 1.08, "DD-r²SCAN": 1.02, "HISS": 1.37, "r²SCAN": 0.73}, "distance_between_the_minima_u½Å": {"HSE06": 0.59, "DD-r²SCAN": 2.07, "HISS": 0.58, "r²SCAN": 2.75}, "longest_move_of_an_atom_Å": {"HSE06": 0.09, "DD-r²SCAN": 0.39, "HISS": 0.09, "r²SCAN": 0.54}, "states": [{"charge": 1, "net_spin_μB": 0, "structure_in_HSE06": "One Se lies between the sites, with 6 Si at 2.40 to 3.03 Å and 1 F at 2.50 Å. One F lies between the sites, with 1 Si at 1.61 Å. A 4-fold site of Si is empty, 1.30 Å from the Se and 1.20 Å from the F. Those two atoms are 2.50 Å apart.", "relaxation_energy_eV": {"HSE06": 0.02, "DD-r²SCAN": 0.02, "HISS": 0.02, "r²SCAN": 0.02}, "phonon_energy_meV": {"HSE06": 21, "DD-r²SCAN": 9, "HISS": 21, "r²SCAN": 10}, "Huang_Rhys_factor": {"HSE06": 0.84, "DD-r²SCAN": 2.5, "HISS": 0.84, "r²SCAN": 1.7}}, {"charge": 0, "net_spin_μB": 1, "structure_in_HSE06": "One Se lies between the sites, with 6 Si at 2.42 to 3.05 Å and 1 F at 2.49 Å. One F lies between the sites, with 1 Si at 1.61 Å. A 4-fold site of Si is empty, 1.28 Å from the Se and 1.22 Å from the F. Those two atoms are 2.49 Å apart.", "relaxation_energy_eV": {"HSE06": 0.02, "DD-r²SCAN": 0.02, "HISS": 0.02, "r²SCAN": 0.01}, "phonon_energy_meV": {"HSE06": 19, "DD-r²SCAN": 9, "HISS": 20, "r²SCAN": 9}, "Huang_Rhys_factor": {"HSE06": 0.81, "DD-r²SCAN": 2.5, "HISS": 0.8, "r²SCAN": 1.6}}], "electron_capture": {"reaction": "Se_Si–F_i(+1) + e⁻ → Se_Si–F_i(0)", "centre": "attractive", "energy_released_eV": {"HSE06": 0.06, "DD-r²SCAN": 0.13, "HISS": 0.05, "r²SCAN": 0.05}, "barrier_rests_on_an_extended_curve_in": "HSE06, DD-r²SCAN, HISS and r²SCAN", "barrier_on_the_curves_eV": {"HSE06": 0.03, "DD-r²SCAN": "0.8 to 1.8, by where the extension begins", "HISS": 0.03, "r²SCAN": "0.3 to 0.5, by where the extension begins"}, "Marcus's_barrier_eV": {"HSE06": 0.02, "DD-r²SCAN": 0.13, "HISS": 0.02, "r²SCAN": 0.02}, "emitted_light_eV": {"DD-r²SCAN": 0.11}, "its_width_at_0_K_eV": {"DD-r²SCAN": 0.02}, "absorbed_light_that_frees_the_carrier_eV": {"HSE06": 0.07, "DD-r²SCAN": 0.15, "HISS": 0.07, "r²SCAN": 0.06}, "doubts_on_the_cross_section": "In HSE06 the capture releases over three times its relaxation energy, where one vibration gives far too little, and other routes usually take over.", "direct_multiphonon_cross_section_at_300_K_cm²": {"HSE06": 2.2e-14, "HISS": 2e-14}, "its_range_among_the_hybrids_in_decades": 0.0, "in_HSE06": {"coupling_eV_per_u½Å": 0.026, "coupling_taken_at": "Se_Si–F_i(+1)", "Sommerfeld_factor_at_300_K": 7.4, "coefficient_at_300_K_cm³_per_s": 4.5e-07, "cross_section_cm²": {"150 K": 3.1e-14, "450 K": 1.8e-14}, "its_activation_energy_near_300_K_eV": -0.01}}, "hole_capture": {"reaction": "Se_Si–F_i(0) + h⁺ → Se_Si–F_i(+1)", "centre": "neutral", "energy_released_eV": {"HSE06": 1.08, "DD-r²SCAN": 1.02, "HISS": 1.37, "r²SCAN": 0.73}, "barrier_rests_on_an_extended_curve_in": "DD-r²SCAN and r²SCAN", "barrier_on_the_curves_eV": {"HSE06": "over 2.5", "DD-r²SCAN": "over 1.2", "HISS": "over 2.5", "r²SCAN": "over 1.3"}, "Marcus's_barrier_eV": {"HSE06": "over 2.5", "DD-r²SCAN": "over 2.5", "HISS": "over 2.5", "r²SCAN": "over 2.5"}, "emitted_light_eV": {"HSE06": 1.07, "DD-r²SCAN": 0.99, "HISS": 1.35, "r²SCAN": 0.71}, "its_width_at_0_K_eV": {"HSE06": 0.05, "DD-r²SCAN": 0.03, "HISS": 0.05, "r²SCAN": 0.01}, "absorbed_light_that_frees_the_carrier_eV": {"HSE06": 1.1, "DD-r²SCAN": 1.04, "HISS": 1.38, "r²SCAN": 0.74}, "doubts_on_the_cross_section": "In HSE06 the capture releases over three times its relaxation energy, where one vibration gives far too little, and other routes usually take over.", "direct_multiphonon_cross_section_at_300_K_cm²": {"HSE06": "under 1e-24", "HISS": "under 1e-24"}, "in_HSE06": {"coupling_eV_per_u½Å": 0.0053, "coupling_taken_at": "Se_Si–F_i(+1)", "Sommerfeld_factor_at_300_K": 1.0}}, "agreement_between_methods": {"the_level_lies": {"in the gap's upper half": "HSE06, DD-r²SCAN, HISS and r²SCAN"}, "the_lower_barrier_on_the_curves_is": {"the electron's": "HSE06 and HISS"}, "the_electron's_capture_is": {"inverted": "HSE06, DD-r²SCAN, HISS and r²SCAN"}, "the_hole's_capture_is": {"inverted": "HSE06, DD-r²SCAN, HISS and r²SCAN"}, "range_of_λ_among_the_hybrids_as_percent_of_its_mean": 33}, "atoms_in_HSE06": {"orbital_that_takes_the_carrier": "By Löwdin's projections at x = 0.5 and one k-point, which can make like atoms differ, it has 7% on Si4 (mostly p), 7% on Si3 (mostly p), 6% on Si2 (mostly p) and 6% on Se1 (mostly s), and 25% on the half of the atoms that is furthest from the defect.", "bonds_and_near_distances_that_change_most_Å_from_+1_to_0": ["Si3–Se1 2.402 → 2.420", "Si2–Se1 2.401 → 2.418", "Si4–Se1 2.402 → 2.418", "Si9–Si2 2.357 → 2.345", "Si8–Si4 2.357 → 2.345", "Si10–Si2 2.357 → 2.345"], "columns": "atom | place at x = 0, in Å from the defect's middle | move to x = 1, in Å | moments at x = 0 and 1, in μB", "nearest_atoms": ["F1 | 0.71 -0.71 -0.71 | -0.02 -0.08 0.03 | 0.00 0.01", "Se1 | -0.73 0.73 0.73 | 0.02 -0.01 -0.02 | 0.00 0.04", "Si1 | 1.64 -1.64 -1.64 | 0.00 -0.02 0.00 | 0.00 0.01", "Si2 | -1.49 1.49 -1.42 | -0.01 0.01 -0.02 | 0.00 0.06", "Si3 | -1.49 -1.42 1.49 | -0.01 -0.01 0.01 | 0.00 0.05", "Si4 | 1.42 1.49 1.49 | 0.02 0.01 0.01 | 0.00 0.06", "Si5 | -2.81 2.81 -0.01 | 0.01 -0.01 0.00 | 0.00 0.01", "Si6 | -2.81 -0.01 2.81 | 0.01 0.00 -0.01 | 0.00 0.01", "Si7 | 0.00 2.81 2.81 | 0.00 -0.01 -0.01 | 0.00 0.01", "Si8 | 2.73 2.69 -0.06 | 0.00 0.00 0.01 | 0.00 0.01", "Si9 | 0.05 2.69 -2.73 | -0.01 0.00 0.00 | 0.00 0.01", "Si10 | -2.69 -0.05 -2.73 | 0.00 0.00 0.00 | 0.00 0.01"]}, "curves_in_HSE06": {"columns": "x | Q in u½Å | the cell's energy in eV above its own minimum, of Se_Si–F_i(+1) | of Se_Si–F_i(0). Brackets mark a point that the curve leaves out, as one charge's electrons are changing their state there or before it, and a dash one that wasn't obtained.", "points": ["-10.69 | -6.29 | 2.603 | –", "-8.05 | -4.73 | 1.415 | –", "-5.50 | -3.23 | 0.626 | (0.743)", "-2.79 | -1.64 | 0.151 | (0.236)", "0.00 | 0.00 | 0.000 | 0.016", "0.25 | 0.15 | 0.001 | 0.009", "0.50 | 0.29 | 0.004 | 0.004", "0.75 | 0.44 | 0.010 | 0.001", "1.00 | 0.59 | 0.018 | 0.000", "4.01 | 2.35 | 0.272 | 0.136", "7.32 | 4.30 | 0.900 | 0.611", "10.46 | 6.15 | 1.869 | 1.420", "13.60 | 7.99 | 3.218 | 2.608"]}, "host_crystal": {"primitive_cell_Å": ["0.0000 2.7221 -2.7221", "-2.7221 -2.7221 0.0000", "0.0000 2.7221 2.7221"], "supercell_matrix": [[-3, -6, -3], [-3, 0, 3], [-3, 0, -3]], "nearest_image_Å": 16.3, "means_over_directions_in_HSE06": {"optical_permittivity": 11.22, "static_permittivity": 11.2}, "masses_of_one_band_and_valley_in_HSE06": {"electron": {"density_of_states": 0.32, "harmonic_mean": 0.26}, "hole": {"density_of_states": 0.57, "harmonic_mean": 0.22}}}, "notes_on_the_results": {"notes_with_values_in_HSE06_unless_they_name_another_method": ["In Se_Si–F_i(+1), Se has left its site.", "In Se_Si–F_i(0), Se has left its site.", "In HSE06, HISS and r²SCAN the carrier's orbital reaches across much of the cell, so its values may depend on the cell's size.", "In DD-r²SCAN and r²SCAN an atom ended over 0.25 Å from its start, so the values are for another structure than HSE06's.", "In DD-r²SCAN the range of the electron's barrier includes an extension from a point at which two orbitals seem to mix, which tends to be too high."]}, "run_times": ["HSE06 relaxation and search for lower electronic states in our DFT code, 3 runs (217 atoms): 59 to 98 s each on one H100.", "HSE06 in our DFT code: both charges' relaxations, the points of both curves, and the searches for lower electronic states (217 atoms): 579 s on one H100.", "HSE06 relaxation of the perfect supercell, and band edges in the primitive cell, in our DFT code (216 atoms): 22 s on one H200.", "HSE06 electron–phonon couplings with the band edges in our DFT code (217 atoms): 258 s on one H100.", "DD-r²SCAN in our DFT code: both charges' relaxations, the points of both curves, and the searches for lower electronic states (217 atoms): 1,191 s on one H100.", "DD-r²SCAN relaxation of the perfect supercell, and band edges in the primitive cell, in our DFT code (216 atoms): 26 s on one H200.", "HISS in our DFT code: both charges' relaxations, the points of both curves, and the searches for lower electronic states (217 atoms): 584 s on one H100.", "HISS relaxation of the perfect supercell, and band edges in the primitive cell, in our DFT code (216 atoms): 36 s on one H200.", "r²SCAN in our DFT code: both charges' relaxations, the points of both curves, and the searches for lower electronic states (217 atoms): 6,089 s on 32 vCPUs (AMD EPYC 9755).", "r²SCAN relaxation of the perfect supercell, and band edges in the primitive cell, in our DFT code (216 atoms): 57 s on 32 vCPUs (AMD EPYC)."]}